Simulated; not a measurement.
{"formula": "Sr3PdSn3", "space_group": "C2/m", "property": "relaxed structure and formation energy", "method": {"name": "r²SCAN", "program": "dft", "known_error": "On alloys and other crystals with few anions or none in our tests, it missed measured formation enthalpies by 0.05 eV per atom and volumes by 1.5% on average. Its competing phases and elements may have used any of our builds. Put on one zero, their energies agreed within 0.13 meV per atom in nine of ten, but about one magnetic run in fifty ended in another state."}, "notes": ["A learned potential took the relaxation's first steps, and DFT finished it. No distortion of lower symmetry was looked for, except any that an order of spins or orbitals brings, so the crystal may be unstable against one.", "The values with spin–orbit coupling rest on a further run, with no atom moved. All the others leave it out.", "The hull is built from a list of measured and predicted phases of these elements, in the same method. Most of those were relaxed by a learned potential and then loosely by DFT, which in a few left the potential's cell as it was.", "In our tests the cohesive energies of 22 transition metals missed by 0.4 eV per atom on average, and a compound carries its elements' errors in proportion.", "The states at the Fermi level are averaged over about 0.1 eV.", "A label such as Sr1 counts that element's sites, in the structure's order.", "The formation energy is relative to fcc Sr (ferromagnetic in r²SCAN, unlike the real metal; the moments lower that metal by about 8 meV per Sr atom), fcc Pd (ferromagnetic in r²SCAN, unlike the real metal; the moments lower that metal by about 10 meV per Pd atom) and grey Sn.", "Our list of phases has no other structure of this formula, so none was compared.", "r²SCAN puts grey tin, the reference for Sn, about 0.1 eV per atom too far below white tin, the metal (against the real difference in Mehl et al., arXiv:2010.07168). So a metal's formation energy can be about 0.1 eV too high for each Sn atom, as our fit to measured intermetallics also finds, with a wide scatter. That changes its energy above the hull only where elemental Sn is a competing phase."], "values": {"formation_energy_eV_per_atom": -0.783, "energy_above_hull_meV_per_atom": 17, "cohesive_energy_eV_per_atom": 3.54, "band_gap_eV": 0.0, "states_at_fermi_level_per_eV_per_atom": 0.35, "unenhanced_sommerfeld_coefficient_mJ_per_K2_per_mol_of_atoms": 0.82, "density_g_per_cm3": 5.63, "volume_Å3_per_atom": 30.59, "magnetic_order": "none", "formation_energy_with_spin_orbit_eV_per_atom": -0.784, "band_gap_with_spin_orbit_eV": 0.0, "states_at_fermi_level_with_spin_orbit_per_eV_per_atom": 0.35, "dimensions_of_bonding": 3, "is_polar": false, "nearest_neighbours_Å": {"Pd–Sn": 2.77, "Sn–Sn": 2.94, "Sr–Sn": 3.36}, "neighbours": {"Sr1": "7 Sn (4 at 3.38, 1 at 3.56 and 2 at 3.69 Å), 4 Pd (1 at 3.44, 2 at 3.47 and 1 at 3.54 Å) and 4 Sr (1 at 3.96, 1 at 4.01 and 2 at 4.18 Å)", "Sr2": "7 Sn (1 at 3.40, 2 at 3.46 and 4 at 3.49 Å) and 6 Sr at 3.95 to 4.35 Å", "Sr3": "6 Sn at 3.36 to 3.48 Å, 2 Pd at 3.54 Å and 6 Sr at 3.95 to 4.31 Å", "Pd": "4 Sn (2 at 2.77, 1 at 2.82 and 1 at 2.86 Å) and 6 Sr (1 at 3.44, 2 at 3.47 and 3 at 3.54 Å)", "Sn1": "3 Pd (2 at 2.77 and 1 at 2.86 Å), 1 Sn at 3.26 Å and 6 Sr at 3.36 to 3.69 Å", "Sn2": "2 Sn at 2.94 and 2.96 Å (107° apart) and 7 Sr (1 at 3.40, 4 at 3.46 and 2 at 3.49 Å)", "Sn3": "1 Pd at 2.82 Å, 1 Sn at 2.96 Å (Pd–Sn–Sn 111°) and 7 Sr at 3.38 to 3.49 Å"}, "lowest_mixture_of_other_formulas": [{"formula": "SrSn", "space_group": "Cmcm", "share_of_atoms": 0.571, "formation_energy_eV_per_atom": -0.795, "structure_is_from": "the Materials Project"}, {"formula": "SrPdSn", "space_group": "P2_1/c", "share_of_atoms": 0.429, "formation_energy_eV_per_atom": -0.808, "structure_is_from": "Alexandria"}], "energy_above_that_mixture_meV_per_atom": 17}, "structure": {"cell": {"a": 11.802, "b": 4.87, "c": 15.872, "beta": 110.13}, "sites": [["Sr", "4i", 0.0314, 0, 0.3851], ["Sr", "4i", 0.0986, 0, 0.9195], ["Sr", "4i", 0.245, 0, 0.2357], ["Pd", "4i", 0.2534, 0, 0.6021], ["Sn", "4i", 0.353, 0, 0.4614], ["Sn", "4i", 0.3877, 0, 0.922], ["Sn", "4i", 0.4578, 0, 0.76]], "relaxed_in": "r²SCAN", "before_relaxation": {"source": "a calculated one from the Alexandria database", "space_group": "C2/m", "cell": {"a": 11.847, "b": 4.877, "c": 15.965, "beta": 109.96}, "sites": [["Sr", "4i", 0.0304, 0, 0.385], ["Sr", "4i", 0.0987, 0, 0.9192], ["Sr", "4i", 0.2448, 0, 0.2361], ["Pd", "4i", 0.2536, 0, 0.6041], ["Sn", "4i", 0.3521, 0, 0.4621], ["Sn", "4i", 0.3874, 0, 0.9223], ["Sn", "4i", 0.4589, 0, 0.7601]]}}, "notes_on_the_results": {"notes": ["The relaxed crystal is itself among the listed phases, one from Alexandria.", "No moments survive from a start with parallel spins."]}, "run_times": {"relaxation_and_ground_state": ["The learned potential PET-MAD, first guess at the structure, which DFT may not use (14 atoms): 11 s on 4 vCPUs (AMD EPYC).", "r²SCAN single point (14 atoms, 25 k-points, spin-polarised): 24 s on 4 vCPUs (AMD EPYC).", "r²SCAN single point, 3 runs (14 atoms): from 13 s (98 k-points, light settings) to 22 s (240 k-points) on 16 vCPUs (AMD EPYC), summing to 49 s.", "r²SCAN relaxation (14 atoms, 120 k-points, 6 steps): 25 s on 16 vCPUs (AMD EPYC).", "r²SCAN single point with band energies (14 atoms, 120 k-points, bands at 168 k-points): 32 s on 16 vCPUs (AMD EPYC).", "r²SCAN single point with density of states (14 atoms, 54 k-points, 432-point k-mesh for the density of states): 21 s on 16 vCPUs (AMD EPYC).", "r²SCAN+SOC single point with density of states (14 atoms, 54 k-points, 432-point k-mesh for the density of states): 83 s on 16 vCPUs (AMD EPYC).", "Together these used 58 vCPU-minutes."]}}